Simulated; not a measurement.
{"formula": "Mg5Rh3", "space_group": "I4/mmm", "property": "relaxed structure and formation energy", "method": {"name": "r²SCAN", "program": "dft", "known_error": "On alloys and other crystals with few anions or none in our tests, it missed measured formation enthalpies by 0.05 eV per atom and volumes by 1.5% on average. Its competing phases and elements may have used any of our builds. Put on one zero, their energies agreed within 0.13 meV per atom in nine of ten, but about one magnetic run in fifty ended in another state."}, "notes": ["A learned potential took the relaxation's first steps, and DFT finished it. No distortion of lower symmetry was looked for, except any that an order of spins or orbitals brings, so the crystal may be unstable against one.", "The hull is built from a list of measured and predicted phases of these elements, in the same method. Most of those were relaxed by a learned potential and then loosely by DFT, which in a few left the potential's cell as it was.", "In our tests the cohesive energies of 22 transition metals missed by 0.4 eV per atom on average, and a compound carries its elements' errors in proportion.", "The states at the Fermi level are averaged over about 0.1 eV.", "A label such as Mg1 counts that element's sites, in the structure's order.", "The formation energy is relative to hcp Mg and fcc Rh.", "Our list of phases has no other structure of this formula, so none was compared."], "values": {"formation_energy_eV_per_atom": -0.417, "energy_above_hull_meV_per_atom": 23, "cohesive_energy_eV_per_atom": 3.53, "band_gap_eV": 0.0, "states_at_fermi_level_per_eV_per_atom": 0.29, "unenhanced_sommerfeld_coefficient_mJ_per_K2_per_mol_of_atoms": 0.68, "density_g_per_cm3": 5.62, "volume_Å3_per_atom": 15.9, "magnetic_order": "none", "dimensions_of_bonding": 3, "is_polar": false, "nearest_neighbours_Å": {"Mg–Rh": 2.65, "Mg–Mg": 2.83}, "neighbours": {"Mg1": "8 Mg at 2.83 Å and 6 Rh (4 at 3.16 and 2 at 3.17 Å)", "Mg2": "6 Rh (2 at 2.65, 2 at 2.67 and 2 at 2.83 Å) and 7 Mg (2 at 2.83, 1 at 2.91 and 4 at 3.16 Å)", "Rh1": "12 Mg (8 at 2.83 and 4 at 3.16 Å) and 2 Rh at 3.22 Å", "Rh2": "9 Mg (4 at 2.65, 4 at 2.67 and 1 at 3.17 Å) and 5 Rh (4 at 3.16 and 1 at 3.22 Å)"}, "lowest_mixture_of_other_formulas": [{"formula": "Mg3Rh2", "space_group": "I4/mmm", "share_of_atoms": 0.625, "formation_energy_eV_per_atom": -0.446, "structure_is_by_analogy": true}, {"formula": "Mg2Rh", "space_group": "I4/mmm", "share_of_atoms": 0.375, "formation_energy_eV_per_atom": -0.429, "structure_is_from": "the Materials Project"}], "energy_above_that_mixture_meV_per_atom": 23}, "structure": {"cell": {"a": 4.462, "c": 12.778}, "sites": [["Mg", "2a", 0, 0, 0], ["Mg", "8g", 0, 0.5, 0.1362], ["Rh", "2b", 0, 0, 0.5], ["Rh", "4e", 0, 0, 0.2483]], "relaxed_in": "r²SCAN", "before_relaxation": {"source": "a calculated one from the Alexandria database", "space_group": "I4/mmm", "cell": {"a": 4.501, "c": 12.86}, "sites": [["Mg", "2a", 0, 0, 0], ["Mg", "8g", 0, 0.5, 0.1362], ["Rh", "2b", 0, 0, 0.5], ["Rh", "4e", 0, 0, 0.2478]]}}, "notes_on_the_results": {"notes": ["The relaxed crystal is itself among the listed phases, one from Alexandria.", "No lower state came from starting with parallel spins."]}, "run_times": {"relaxation_and_ground_state": ["The learned potential PET-MAD, first guess at the structure, which DFT may not use (8 atoms): 12 s on 4 vCPUs (Intel Xeon).", "r²SCAN single point, 5 runs (8 atoms): from 3 s (75 k-points, spin-polarised) to 13 s (800 k-points) on 4 vCPUs (AMD EPYC), summing to 36 s.", "r²SCAN relaxation (8 atoms, 288 k-points, 5 steps): 6 s on 4 vCPUs (AMD EPYC).", "r²SCAN single point with band energies (8 atoms, 400 k-points, bands at 172 k-points): 17 s on 4 vCPUs (AMD EPYC).", "Together these used 4.7 vCPU-minutes."]}}